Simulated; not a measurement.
{"formula": "NbSbO4", "space_group": "Pna2_1", "property": "quasiparticle band gap", "method": {"name": "G₀W₀ from r²SCAN, without phonons or spin–orbit coupling, but for the values that name the coupling", "program": "dft", "known_error": "In our tests on 47 oxides of early transition metals, G₀W₀ from r²SCAN was nearly always too wide: by 0.3 eV on average against ten band gaps, and by 1.2 against 37 edges of absorption. With Ti, V or Cr that is probably partly because our basis is incomplete."}, "notes": ["For the gap with spin–orbit coupling, each band edge is moved as the coupling moves it in r²SCAN.", "Excitons absorb light below this gap: by some tens of meV in a covalent semiconductor, by up to several tenths of an eV in an oxide, and by 1 to 4 eV where molecular ions or separate groups, such as NO₂⁻ or VO₄³⁻, hold them.", "The DFT code gives the quasiparticle levels, and our own scripts extrapolate them in plane waves and k-points and interpolate them onto a denser mesh of k-points.", "Coordinates of k are in the reciprocal axes of the conventional cell."], "structure": {"cell": {"a": 5.567, "b": 4.93, "c": 11.915}, "sites": [["Nb", "4a", 0.1066, 0.014, 0], ["Sb", "4a", 0.0405, 0.4521, 0.253], ["O", "4a", 0.0768, 0.7025, 0.4361], ["O", "4a", 0.138, 0.2188, 0.5373], ["O", "4a", 0.1474, 0.8343, 0.8359], ["O", "4a", 0.1729, 0.1667, 0.1462]], "relaxed_in": "r²SCAN", "starting_structure": "a measured one from the Crystallography Open Database"}, "values": {"band_gap_eV": 4.15, "gap_type": "indirect", "valence_top_at": "Γ", "conduction_bottom_at": "zone-boundary point k = (0, 0.5, 0.5)", "least_direct_gap_eV": 4.3, "least_direct_gap_at": "Γ", "numerical_error_eV": 0.07, "quasiparticle_weight_at_valence_top": 0.77, "quasiparticle_weight_at_conduction_bottom": 0.78, "gap_between_the_same_states_in_r²SCAN_eV": 2.99, "gap_between_the_same_states_with_bare_exchange_eV": 11.5, "band_gap_with_spin_orbit_eV": 4.12, "conduction_bottom_with_spin_orbit_at": "near k = (0.17, 0.5, 0.33)", "least_direct_gap_with_spin_orbit_eV": 4.29}, "measured": ["Measured: band gap 3.1 eV (powder).", "Measured: band gap 3.1 eV (powder, diffuse reflectance)."], "ground_state": {"method": "r²SCAN", "program": "dft", "energy_above_hull_meV_per_atom": 0, "band_gap_eV": 2.99, "band_gap_with_spin_orbit_eV": 2.97, "magnetic_order": "none"}, "notes_on_the_results": {"notes": ["On 18 k-points, with the screening and the empty bands cut off at 100 eV, G₀W₀'s gap is an unconverged 4.06 eV. Extrapolating the mesh, from 8 and 18 points, changes that by −0.01 eV. Extrapolating the basis, by runs with harder PAW files and cutoffs of up to 260 eV on a coarser mesh, and by a remainder that is fitted to higher cutoffs in small cells, changes it by +0.11 eV. An edge lies between the mesh's points, where the correction is interpolated. The numerical error is about ±0.07 eV, mostly from the basis."]}, "run_times": {"this_property": ["G₀W₀@r²SCAN quasiparticle energies with their ground state, 3 runs (24 atoms): from 61 s (4 k-points, 847 bands, 100 eV screening cutoff) to 92 s (8 k-points, 847 bands, 100 eV screening cutoff) on 4 vCPUs (AMD EPYC), summing to 4.0 min.", "G₀W₀@r²SCAN quasiparticle energies with their ground state, 2 runs (24 atoms): 66 s (4 k-points, 1,690 bands, 165 eV screening cutoff) and 72 s (18 k-points, 847 bands, 100 eV screening cutoff) on 16 vCPUs (AMD EPYC).", "G₀W₀@r²SCAN quasiparticle energies with their ground state (24 atoms, 4 k-points, 3,229 bands, 260 eV screening cutoff): 2.7 min on 60 vCPUs (Intel Xeon).", "r²SCAN single point with band energies, 2 runs (24 atoms, 24 k-points): 19 s (bands at 2 k-points) and 26 s (bands at 7 k-points) on 4 vCPUs (AMD EPYC).", "r²SCAN+SOC single point with band energies (24 atoms, 24 k-points, with a search for the band edges over many further k-points): 38 s on 16 vCPUs (AMD EPYC).", "Together these used 3.8 vCPU-hours."]}}